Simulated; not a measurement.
{"formula": "Ba4Lu6O13", "space_group": "Iba2", "property": "band gap", "method": {"name": "HSE06, without phonons or spin–orbit coupling, but for the values that name the coupling", "program": "dft", "known_error": "In our tests on 150 semiconductors to which it gave 1 to 4 eV, HSE06 missed the measured gap by 0.3 eV on average, and was up to about 1 eV too narrow in ionic ones."}, "notes": ["The change that spin–orbit coupling makes to the gap is from HSE06 made self-consistent with it.", "In our tests on 16 gaps under 4 eV, HSE06 with the coupling was 0.2 eV narrower than measured on average, and it can be 1 eV narrower in an ionic crystal.", "Coordinates of k are in the reciprocal axes of the conventional cell."], "values": {"band_gap_eV": 3.79, "gap_type": "direct", "valence_top_at": "Γ", "conduction_bottom_at": "Γ", "least_direct_gap_eV": 3.79, "band_gap_with_spin_orbit_eV": 3.71, "least_direct_gap_with_spin_orbit_eV": 3.71}, "structure": {"cell": {"a": 12.184, "b": 20.907, "c": 5.982}, "sites": [["Ba", "8c", 0.1202, 0.3337, 0], ["Ba", "8c", 0.1423, 0.1584, 0.0056], ["Lu", "8c", 0.1036, 0.4502, 0.5117], ["Lu", "8c", 0.1233, 0.2419, 0.5012], ["Lu", "8c", 0.129, 0.0351, 0.5758], ["O", "4a", 0, 0, 0.3146], ["O", "8c", 0.0037, 0.2351, 0.7591], ["O", "8c", 0.0671, 0.4507, 0.8644], ["O", "8c", 0.1162, 0.3512, 0.4814], ["O", "8c", 0.1442, 0.1307, 0.5038], ["O", "8c", 0.2267, 0.0315, 0.8869], ["O", "8c", 0.2495, 0.2534, 0.7513]], "relaxed_in": "r²SCAN", "starting_structure": "a calculated one from the Materials Project"}, "ground_state": {"method": "r²SCAN", "program": "dft", "energy_above_hull_meV_per_atom": 64, "band_gap_eV": 2.56, "magnetic_order": "none"}, "notes_on_the_results": {"notes": ["The valence bands are as high at the zone-boundary point k = (0, 1, 0), to within 0.01 eV.", "The remaining notes are on the crystal's structure and ground state.", "The crystal's relaxation began in space group P1 with 46 atoms in the primitive cell, and ended within 0.03 Å of the higher symmetry of space group Iba2."]}, "run_times": {"this_property": ["HSE06 single point with band energies (46 atoms, 12 k-points, bands at 4 k-points): 2.0 min on 32 vCPUs (AMD EPYC).", "r²SCAN+SOC single point with band energies (46 atoms, 12 k-points, with a search for the band edges over many further k-points): 2.8 min on 16 vCPUs (AMD EPYC).", "HSE06 single point with band energies (46 atoms, 8 k-points, bands at 2 k-points): 71 s on 32 vCPUs (AMD EPYC).", "HSE06+SOC single point with band energies (46 atoms, 8 k-points, bands at 1 k-point): 8.7 min on 32 vCPUs (AMD EPYC).", "Together these used 7.0 vCPU-hours."]}}